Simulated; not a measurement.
{"formula": "Rb2RuO2F4", "space_group": "C2/m", "property": "orbital make-up of the electronic states", "method": {"name": "r²SCAN, with Löwdin's projections of the states", "program": "our DFT code", "known_error": "In our tests on 61 crystals, our DFT code and VASP agreed within 0.05 eV on a centre and 1 point on a share nine times in ten, but another choice of orbitals often changes a share by 10 to 60% of itself, and typically moves a centre by 0.1 eV, or by 0.3 for an early metal's d and 0.7 for a metal's p."}, "notes": ["Our DFT code projects the states on free atoms' orbitals, made orthogonal by Löwdin's method, and our own script averages over energy, so counts and shares are approximate.", "A shell's centre is the mean energy of the middle 80% of its filled states, over all its element's atoms, and its marks are the means around their 10% and 90% points. Its count includes its share of the bonds, so a formally empty shell has one too.", "What a shell has below the lowest energy that is counted, as in the 2s bands of N, O and F, is left out, so its count can be short.", "Energies are from the valence-band top, and states are counted down to −12 eV, or −17 for Rb 4p. A shell may have gaps between its marks, so its centre is a mean and needn't be a level. Weight in a distant band can pull a mark far out, and the centre too.", "The shares of the highest filled and the lowest empty state are means over any states that are degenerate with them. Those within 0.3 eV can differ, since a flatter band nearby can outweigh that state.", "The rest of the states lies in shells that aren't named, such as most elements' outer s, or in no orbital, as between the atoms. Most metals' empty p shells aren't projected on, so their neighbours' counts and shares take in part of that weight.", "These states are calculated without spin–orbit coupling, which would split Rb 4p.", "The remaining notes are on the crystal's structure and ground state.", "The gap in r²SCAN is typically 20 to 30% too narrow, by our tests."], "structure": {"cell": {"a": 10.044, "b": 6.096, "c": 4.77, "beta": 90.79}, "sites": [["Rb", "4i", 0.3395, 0, 0.7041], ["Ru", "2a", 0, 0, 0], ["O", "4i", 0.131, 0, 0.2338], ["F", "8j", 0.0886, 0.2366, 0.7887]], "relaxed_in": "r²SCAN", "starting_structure": "a calculated one from the Alexandria database"}, "values": {"filled_shells": {"Rb 4p": {"electrons_per_atom": 6.0, "centre_eV": -8.64, "lower_mark_eV": -8.8, "upper_mark_eV": -8.2}, "Ru 4d": {"electrons_per_atom": 5.4, "centre_eV": -4.4, "lower_mark_eV": -6.1, "upper_mark_eV": -0.1}, "O 2p": {"electrons_per_atom": 4.5, "centre_eV": -2.89, "lower_mark_eV": -5.9, "upper_mark_eV": -1.7}, "F 2p": {"electrons_per_atom": 5.6, "centre_eV": -3.28, "lower_mark_eV": -5.3, "upper_mark_eV": -2.0}}, "shares_within_0.3_eV_of_the_valence_band_top_percent": {"Ru 4d": 61, "F 2p": 36, "the rest": 2}, "shares_within_0.3_eV_of_the_conduction_band_bottom_percent": {"O 2p": 50, "Ru 4d": 44, "F 2p": 3, "the rest": 3}, "shares_of_the_highest_filled_state_percent": {"Ru 4d": 60, "F 2p": 37, "the rest": 2}, "shares_of_the_lowest_empty_state_percent": {"O 2p": 49, "Ru 4d": 45, "F 2p": 2, "the rest": 5}}, "ground_state": {"method": "r²SCAN", "program": "our DFT code", "energy_above_hull_meV_per_atom": 0, "magnetic_order": "none"}, "repeats": [{"of": "the analysis of the shells", "report": ["Our own script projected VASP's r²SCAN states of our DFT code's structure on free atoms' orbitals, made orthogonal by Löwdin's method, so counts and shares are approximate.", "Filled states per atom, of the shells that this analysis covers, with their centre, and in brackets their mean energies around the 10% and the 90% mark: Rb 4p, 6.0 electrons at −8.66 eV (−8.86 to −8.22); Ru 4d, 5.3 electrons at −4.39 eV (−6.08 to −0.05); O 2p, 4.6 electrons at −2.90 eV (−5.90 to −1.74); F 2p, 5.6 electrons at −3.29 eV (−5.35 to −1.98).", "Energies are from the valence-band top, and states are counted down to −12 eV, or −17 for Rb 4p. A shell may have gaps between its marks, and a little weight in a distant band can pull either one far out.", "The highest energy at which Rb 4p holds most of the states is −8.45 eV, and the next band begins 2.05 eV above that."]}, {"of": "the analysis of the band edges", "report": ["Our own script projected VASP's r²SCAN states of our DFT code's structure on free atoms' orbitals, made orthogonal by Löwdin's method, so counts and shares are approximate.", "States within 0.3 eV of the valence-band top: 61% Ru 4d and 36% F 2p. The highest filled state itself is 60% Ru 4d and 37% F 2p.", "States within 0.3 eV of the conduction-band bottom: 50% O 2p, 44% Ru 4d, 3% F 2p and 3% in other orbitals. The lowest empty state itself is 49% O 2p, 45% Ru 4d, 2% F 2p and 5% in other orbitals.", "The analysis covers only Ru 4d, O 2p and F 2p, so any other shell, such as the s of Rb and Ru, counts among the other orbitals, however large its part."]}], "notes_on_the_results": {"notes": ["The highest energy at which Rb 4p holds most of the states is −8.40 eV, and the next band begins 2.00 eV above that."]}, "run_times": {"this_property": ["Our DFT code, r²SCAN single point with density of states (9 atoms, 150 k-points, 1,452-point k-mesh for the density of states): 28 s on 16 vCPUs (Intel Xeon)."]}}